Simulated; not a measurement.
{"formula": "RuOF", "space_group": "P4_2/m", "property": "Mössbauer parameters", "of": {"nucleus": "99Ru"}, "method": {"name": "r²SCAN", "program": "dft", "known_error": "In our tests its isomer shifts missed 11 measured ones by 0.06 mm/s on average, of a range of 1.9."}, "notes": ["The parameters are for atoms at rest. Velocities are for the γ ray of 89.4 keV. The coupling is eQVzz, for the excited level's tabulated quadrupole moment Q of +231 mb (Stone, IAEA, INDC(NDS)-0833, 2021).", "The hyperfine field rests on the calculated magnetic order, leaves out its orbital and dipolar parts, which can be as large, and isn't given as a value. In our tests on two oxides, with parallel spins, it was 0.9 and 2.9 times the measured one.", "The isomer shift is against Ru metal, from the density at the nucleus by a straight line that is fitted to the measured shifts of 11 sites. Four of those are complex ions, which we calculated in salts of our own choice. We haven't compared this nucleus's calculated couplings with measured ones.", "The gradients are those of the magnetic state, whose order, uneven filling of the orbitals or slight distortion can give a site a gradient or an asymmetry that the structure's symmetry forbids.", "The gradient at Ru depends on how its open d shell is filled, which spin–orbit coupling, left out here, can change. In our tests on four salts of Fe with nearly degenerate d orbitals, the splittings were mostly 1.6 to 3 times too large.", "The remaining notes are on the crystal's structure and ground state.", "r²SCAN can choose the wrong magnetic order, or give one to a crystal that really has none."], "caution": "The crystal's structure or ground state is in some doubt; see the notes after the results.", "values": {"sites": {"Ru": {"isomer_shift_mm_per_s": -0.69, "quadrupole_coupling_mm_per_s": -0.7, "Vzz_1e21_V_per_m2": -9.03, "asymmetry": 0.31, "Vzz_axis": "along c", "contact_hyperfine_field_T": null}}}, "structure": {"cell": {"a": 6.662, "c": 3.118}, "sites": [["Ru", "4j", 0.2281, 0.2352, 0], ["O", "4j", 0.244, 0.9524, 0], ["F", "4j", 0.247, 0.5524, 0]], "relaxed_in": "r²SCAN", "starting_structure": "a calculated one from the Alexandria database"}, "ground_state": {"method": "r²SCAN", "program": "dft", "energy_above_hull_meV_per_atom": 72, "magnetic_order": "antiferromagnetic"}, "notes_on_the_results": {"notes": ["At Ru the calculation gives a contact hyperfine field of size 10.4 T.", "By Löwdin's projections, Ru's d orbitals hold 6.51 electrons, and dxy + dx²−y² − (dxz + dyz)/2 − dz² is −0.24, with z along the axis of Vzz. These counts move charge from anions to cations, so they compare only between sites with like neighbours, and to about 0.03 electron. A positive imbalance makes Vzz more positive, but uneven p orbitals, which aren't counted, often outweigh it.", "The remaining notes are on the crystal's structure and ground state.", "Without a U, the gap in r²SCAN of a compound with moments on an open d shell can be several times too narrow.", "The ground state leaves out spin–orbit coupling, which is strong on Ru, and can change or remove the moments, and with them the order and any gap."]}, "run_times": {"this_property": ["r²SCAN single point with electric field gradients (24 atoms, 320 k-points, spin-polarised): 34 s on 16 vCPUs (AMD EPYC).", "r²SCAN single point (24 atoms, 320 k-points, spin-polarised): 42 s on 16 vCPUs (AMD EPYC).", "Together these used 20 vCPU-minutes."]}}